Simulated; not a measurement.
{"formula": "CuC4N10H10Cl2", "space_group": "P-1", "property": "relaxed structure and formation energy", "method": {"name": "r²SCAN+rVV10", "program": "dft", "known_error": "On molecular and organic crystals with hydrogen in our tests, none with a Hubbard U, it put 14 formation energies 0.1 eV per atom below their measured enthalpies, and made volumes 5% too small, on average. Its competing phases and elements may have used any of our builds. Put on one zero, their energies agreed within 0.13 meV per atom in nine of ten, but about one magnetic run in fifty ended in another state."}, "notes": ["The hull is built from a list of measured and predicted phases of these elements, in the same method. Most of those were relaxed by a learned potential and then loosely by DFT, which in a few left the potential's cell as it was.", "In our tests the cohesive energies of 22 transition metals missed by 0.4 eV per atom on average, and a compound carries its elements' errors in proportion.", "The formation energy leaves out zero-point energy, which matters with so much hydrogen, and in our tests those of compounds rich in N–H bonds lay 0.06 to 0.19 eV per atom below their measured enthalpies.", "The cohesive energy is relative to free atoms, and not to free molecules.", "An organic compound can lie far above the hull and still keep, since its bonds change only over high barriers.", "A label such as C1 counts that element's sites, in the structure's order.", "The formation energy is relative to fcc Cu, graphite, N₂ molecules, H₂ molecules and Cl₂ molecules.", "Our list of phases has no other structure of this formula, so none was compared.", "r²SCAN binds monovalent Cu in halides too weakly against divalent Cu and the metal, by 0.3 to 0.5 eV for each Cu atom in our tests against measurement. So it makes the real CuCl, CuBr and CuI unstable, and halides with less Cu too stable.", "Without a U, the gap in r²SCAN+rVV10 of a compound with moments on an open d shell can be several times too narrow.", "r²SCAN+rVV10 can choose the wrong magnetic order, or give one to a crystal that really has none."], "caution": "Some of these results are doubtful; see the notes after them.", "values": {"formation_energy_eV_per_atom": -0.113, "energy_above_hull_meV_per_atom": 254, "cohesive_energy_eV_per_atom": 4.15, "band_gap_eV": 1.5, "gap_is_direct": false, "least_direct_gap_eV": 1.53, "density_g_per_cm3": 2.07, "volume_Å3_per_atom": 9.9, "magnetic_order": "ferromagnetic", "kind_of_order_is_decided_in_this_method": false, "net_moment_μB_per_formula_unit": 1.0, "dimensions_of_bonding": 0, "is_polar": false, "nearest_neighbours_Å": {"N–H": 1.02, "C–H": 1.09, "N–N": 1.3, "C–N": 1.33, "Cu–N": 1.96, "Cu–Cl": 2.32}, "neighbours": {"Cu": "4 N (2 at 1.96 and 2 at 2.67 Å, the nearest two 180° apart) and 2 Cl at 2.32 Å [2 more N at 2.85 Å]", "C1": "3 H at 1.09 Å and 1 N at 1.45 Å", "C2": "3 N (1 at 1.33 and 2 at 1.36 Å)", "N1": "2 N at 1.30 and 1.32 Å (105° apart)", "N2": "1 N at 1.32 Å, 1 C at 1.36 Å (N–N–C 107°) and 1 Cu at 1.96 Å", "N3": "2 N at 1.30 and 1.33 Å and 1 C at 1.45 Å", "N4": "2 H at 1.02 Å (112° apart), 1 C at 1.36 Å and 1 Cu at 2.67 Å (C–N–Cu 135°)", "N5": "1 N at 1.33 Å and 1 C at 1.33 Å (N–N–C 102°)", "H1, H2 and H4": "1 C at 1.09 Å", "H3 and H5": "1 N at 1.02 Å, facing 1 Cl at 2.41 to 2.44 Å (N–H···Cl 139 to 159°)", "Cl": "1 Cu at 2.32 Å"}, "lowest_mixture_of_other_formulas": [{"formula": "NH4Cl", "space_group": "P-43m", "share_of_atoms": 0.444, "formation_energy_eV_per_atom": -0.706, "structure_is_from": "the Materials Project"}, {"formula": "N2", "space_group": "P4_2/mnm", "share_of_atoms": 0.222, "formation_energy_eV_per_atom": -0.047, "structure_is_from": "the Materials Project"}, {"formula": "C3H6N6", "space_group": "P2_1/c", "share_of_atoms": 0.185, "formation_energy_eV_per_atom": -0.23}, {"formula": "C", "share_of_atoms": 0.111}, {"formula": "Cu", "share_of_atoms": 0.037}], "energy_above_that_mixture_meV_per_atom": 254}, "measured": ["Measured at 295 K: a = 5.162 Å, b = 6.321 Å, c = 8.992 Å, α = 100.17°, β = 101.45° and γ = 90.42° (Ivashkevich et al., Acta Crystallographica C, 2010; COD 2017625). The relaxed volume is 5.5% smaller. In the measured cell, the relaxed fractional coordinates put every atom but H within 0.12 Å of its measured place, and every H within 0.70 Å. A measured place of H is often rough, above all where it was found with X-rays, which hardly see H and put it too near the atom that it is bonded to. One Cu atom's 2 nearest N in the measured crystal lie at a mean of 2.10 Å, and in the relaxed one the same atoms lie at a mean of 1.96 Å. Either the calculation or the measurement may be at fault, since published coordinates are often much less sure than the cell.", "Measured: volume 10.47 Å³/atom (295 K, diffraction)."], "structure": {"cell": {"a": 5.086, "b": 6.175, "c": 8.884, "alpha": 101.04, "beta": 102.18, "gamma": 90.77}, "sites": [["Cu", "1a", 0, 0, 0], ["C", "2i", 0.3086, 0.7361, 0.5327], ["C", "2i", 0.4692, 0.7853, 0.1792], ["N", "2i", 0.156, 0.89, 0.3029], ["N", "2i", 0.2359, 0.8905, 0.1706], ["N", "2i", 0.3388, 0.7894, 0.385], ["N", "2i", 0.3856, 0.2409, 0.9348], ["N", "2i", 0.4605, 0.2796, 0.6838], ["H", "2i", 0.2273, 0.5661, 0.5108], ["H", "2i", 0.1705, 0.8486, 0.5802], ["H", "2i", 0.2502, 0.3602, 0.9242], ["H", "2i", 0.506, 0.7513, 0.6119], ["H", "2i", 0.4939, 0.7358, 0.9556], ["Cl", "2i", 0.0224, 0.6688, 0.8302]], "relaxed_in": "r²SCAN+rVV10", "before_relaxation": {"source": "a measured one from the Crystallography Open Database", "space_group": "P-1", "cell": {"a": 5.162, "b": 6.321, "c": 8.992, "alpha": 100.17, "beta": 101.45, "gamma": 90.42}, "sites": [["Cu", "1a", 0, 0, 0], ["C", "2i", 0.2909, 0.7424, 0.5281], ["C", "2i", 0.4683, 0.7817, 0.1848], ["N", "2i", 0.1411, 0.8793, 0.3062], ["N", "2i", 0.2438, 0.8806, 0.1802], ["N", "2i", 0.3347, 0.7886, 0.3808], ["N", "2i", 0.3871, 0.2243, 0.9289], ["N", "2i", 0.4609, 0.2789, 0.6788], ["H", "2i", 0.1373, 0.6478, 0.5104], ["H", "2i", 0.2642, 0.8745, 0.5939], ["H", "2i", 0.3229, 0.3573, 0.9337], ["H", "2i", 0.4425, 0.6755, 0.5775], ["H", "2i", 0.4844, 0.765, 0.9859], ["Cl", "2i", 0.0253, 0.6812, 0.8346]]}}, "notes_on_the_results": {"notes": ["DFT reaches this structure both by itself and after a learned potential has taken the relaxation's first steps. No distortion of lower symmetry was looked for, except any that an order of spins or orbitals brings, so the crystal may be unstable against one.", "Another state ties with parallel spins, which are shown by convention.", "The lowest orders that were compared lie within 1 meV per magnetic atom of each other, so in this method the crystal would order only below about 10 K, if at all, unless other pairs of spins couple more strongly.", "Its volume ends 5% smaller than in the measured structure from which it began. The calculation leaves out thermal and zero-point expansion.", "The strongest bonds, judged by their lengths, form separate CuC₄N₁₀H₁₀Cl₂ groups, and the shortest contact between those is H–H at 2.40 Å. Between atoms other than H it is Cu–N at 2.67 Å.", "The magnetic order is undecided, since the lowest states are too close to rank with confidence.", "The gap depends on the order: in r²SCAN+rVV10 and on the same k-points, another state, with opposed spins and no net moment, has a gap that is 0.07 eV wider.", "The band gap is indirect, from the zone-boundary point k = (0.5, 0, 0) to the zone-boundary point k = (0, 0.5, 0). Both edges of the gap belong to the minority spin. The least direct gap within one spin lies at the zone-boundary point k = (0.5, 0, 0). Here k is in the reciprocal axes of the conventional cell."]}, "run_times": {"relaxation_and_ground_state": ["The learned potential PET-MAD, first guess at the structure, which DFT may not use (27 atoms): 23 s on 4 vCPUs (AMD EPYC).", "r²SCAN+rVV10 single point, 14 runs: from 5 s (27 atoms, 36 k-points, light settings) to 12 s (54 atoms, 18 k-points, spin-polarised, light settings) on 16 vCPUs (AMD EPYC), summing to 2.1 min.", "r²SCAN+rVV10 relaxation, 4 runs (spin-polarised): from 21 s (27 atoms, 24 k-points, 11 steps) to 34 s (54 atoms, 80 k-points, 2 steps) on 16 vCPUs (AMD EPYC), summing to 1.9 min.", "r²SCAN+rVV10 single point with band energies, 3 runs (27 atoms, 160 k-points, spin-polarised): from 22 s (bands at 29 k-points) to 31 s (bands at 147 k-points) on 16 vCPUs (AMD EPYC), summing to 76 s.", "Together these used 86 vCPU-minutes."]}}